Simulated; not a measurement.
{"formula": "BiO(NO3)", "space_group": "Pcca", "property": "refractive index and optical absorption", "method": {"name": "r²SCAN with spin–orbit coupling, by independent particles, with the shift that would give HSE06's gap without the coupling, and without excitons, local fields or phonons", "program": "dft", "known_error": "In our tests it missed 15 measured gaps of compounds of Tl, Pb or Bi by 0.4 eV on average, mostly too low, and eight refractive indices were 4% too high."}, "notes": ["Each transition is smeared by 0.1 eV, which limits how well an onset is placed.", "Local fields would lower the index and the absorption most for light polarised perpendicular to its layers. In our tests on four layered semiconductors, that index less the one within the layers was 0.2 to 0.6 too high, so a large birefringence may be half the real one, and a small one many times too small or of the wrong sign.", "The remaining notes are on the crystal's structure and ground state.", "Without spin–orbit coupling, a wide gap in r²SCAN+rVV10 of an oxide of Bi is typically within about 10% of the measured edge of absorption.", "With spin–orbit coupling a gap in r²SCAN+rVV10 is usually too narrow, so it needn't be nearer the real one than the gap without."], "structure": {"cell": {"a": 5.63, "b": 9.223, "c": 5.646}, "sites": [["Bi", "4c", 0, 0.1321, 0.25], ["N", "4c", 0, 0.6366, 0.25], ["O", "4c", 0, 0.5067, 0.25], ["O", "4d", 0.25, 0, 0.0141], ["O", "8f", 0.1351, 0.2896, 0.8878]], "relaxed_in": "r²SCAN+rVV10", "starting_structure": "a guess, made by putting other elements into another crystal's structure, and relaxing or resizing it with learned potentials"}, "values": {"refractive_index_at_long_wavelengths": 2.16, "electronic_permittivity": 4.67, "refractive_index_at_589_nm": 2.25, "refractive_index_at_589_nm_by_polarisation": {"along a": 2.21, "along b": 2.32, "along c": 2.21}, "birefringence_at_long_wavelengths": 0.103, "birefringence_at_589_nm": 0.115, "abbe_number": 18, "onset_of_direct_absorption_at_1_per_μm_eV": 3.66, "onset_above_band_gap_eV": 0.16, "onset_of_direct_absorption_at_10_per_μm_eV": 4.14, "direct_absorption_at_589_nm_per_μm": 0, "efficiency_of_an_ideal_solar_cell_0.5_μm_thick_by_direct_absorption_percent": 0.7}, "ground_state": {"method": "r²SCAN+rVV10", "program": "dft", "energy_above_hull_meV_per_atom": 0, "magnetic_order": "none"}, "notes_on_the_results": {"notes": ["Every transition is moved up by 1.00 eV, which without the coupling would make the least direct gap 4.13 eV, as in HSE06. The coupling narrows r²SCAN's least direct gap by 0.60 eV, to 2.54 eV, which the shift makes 3.54 eV. It narrows r²SCAN's band gap by 0.59 eV, and the same change turns the 4.09 eV in HSE06 into 3.50 eV.", "The polarisations' onsets lie close together: their spread, from where one reaches 1 per μm to where all do, is 0.08 eV.", "Up to 11 eV, the mean ε₂, smoothed, has peaks of 7.0 at 5.2 eV, 4.1 at 8.0 eV and 4.3 at 9.1 eV.", "Without the coupling, by the same functional and shift, absorption would reach 1 per μm at 4.21 eV, which is 0.12 eV above its band gap of 4.09 eV; the spread between polarisations would be 0.08 eV; the index at 589 nm would be 2.19; the Abbe number would be 21.5; a film's efficiency would be 0.0%."]}, "run_times": {"this_property": ["r²SCAN single point (24 atoms, 36 k-points): 14 s on 4 vCPUs (AMD EPYC).", "r²SCAN single point (24 atoms, 150 k-points): 9 s on 16 vCPUs (AMD EPYC).", "r²SCAN single point with band energies, 3 runs (24 atoms, 36 k-points): from 8 s (bands at 50 k-points) to 10 s (bands at 44 k-points) on 16 vCPUs (AMD EPYC), summing to 28 s.", "HSE06 single point with band energies, 2 runs (24 atoms, 18 k-points): 18 s (bands at 1 k-point) and 32 s (bands at 8 k-points) on 16 vCPUs (AMD EPYC).", "r²SCAN+SOC single point with band energies (24 atoms, 36 k-points, with a search for the band edges over many further k-points): 17 s on 16 vCPUs (AMD EPYC).", "r²SCAN+SOC single point with independent-particle optics (24 atoms, 64 k-points, 1,728-point k-mesh for the optics, 132 empty bands): 34 min on 32 vCPUs (AMD EPYC).", "r²SCAN single point with independent-particle optics (24 atoms, 64 k-points, 1,728-point k-mesh for the optics, 66 empty bands): 3.1 min on 16 vCPUs (AMD EPYC).", "r²SCAN single point with independent-particle optics (24 atoms, 75 k-points, 66 empty bands): 5.8 min on 4 vCPUs (AMD EPYC).", "Together these used 20 vCPU-hours."]}}